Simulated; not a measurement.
{"formula": "Sc3Ti", "space_group": "Pmm2", "property": "relaxed structure and formation energy", "method": {"name": "r²SCAN", "program": "dft", "known_error": "On alloys and other crystals with few anions or none in our tests, it missed measured formation enthalpies by 0.05 eV per atom and volumes by 1.5% on average. Its competing phases and elements may have used any of our builds. Put on one zero, their energies agreed within 0.13 meV per atom in nine of ten, but about one magnetic run in fifty ended in another state."}, "notes": ["A learned potential took the relaxation's first steps, and DFT finished it. No distortion of lower symmetry was looked for, except any that an order of spins or orbitals brings, so the crystal may be unstable against one.", "The hull is built from a list of measured and predicted phases of these elements, in the same method. Most of those were relaxed by a learned potential and then loosely by DFT, which in a few left the potential's cell as it was.", "In our tests the cohesive energies of 22 transition metals missed by 0.4 eV per atom on average, and a compound carries its elements' errors in proportion.", "The states at the Fermi level are averaged over about 0.1 eV.", "A label such as Sc1 counts that element's sites, in the structure's order.", "The formation energy is relative to hcp Sc (ferromagnetic in r²SCAN, unlike the real metal; the moments lower that metal by about 40 meV per Sc atom) and ω-Ti (lower in r²SCAN than its usual form).", "r²SCAN can give a metal moments that are too large, or that the real one lacks, and can choose the wrong order."], "caution": "Some of these results are doubtful; see the notes after them.", "values": {"formation_energy_eV_per_atom": 0.083, "energy_above_hull_meV_per_atom": 83, "cohesive_energy_eV_per_atom": 4.11, "band_gap_eV": 0.0, "states_at_fermi_level_per_eV_per_atom": 1.04, "unenhanced_sommerfeld_coefficient_mJ_per_K2_per_mol_of_atoms": 2.45, "density_g_per_cm3": 3.29, "volume_Å3_per_atom": 23.07, "magnetic_order": "antiferromagnetic", "kind_of_order_is_decided_in_this_method": true, "net_moment_μB_per_formula_unit": 0.0, "dimensions_of_bonding": 3, "is_polar": true, "nearest_neighbours_Å": {"Sc–Ti": 3.13, "Sc–Sc": 3.14}, "neighbours": {"Sc1": "8 Sc (2 at 3.14, 2 at 3.17 and 4 at 3.26 Å) and 4 Ti at 3.16 Å [anticuboctahedron]", "Sc2": "8 Sc (2 at 3.14, 4 at 3.19 and 2 at 3.26 Å) and 4 Ti (2 at 3.19 and 2 at 3.24 Å) [anticuboctahedron]", "Sc3": "2 Ti at 3.13 Å and 10 Sc (2 at 3.17, 4 at 3.19 and 4 at 3.26 Å) [anticuboctahedron]", "Ti": "10 Sc at 3.13 to 3.24 Å and 2 Ti at 3.26 Å [anticuboctahedron]"}, "lowest_mixture_of_other_formulas": [{"formula": "Sc", "share_of_atoms": 0.75}, {"formula": "Ti", "share_of_atoms": 0.25}], "energy_above_that_mixture_meV_per_atom": 83}, "structure": {"cell": {"a": 3.26, "b": 5.106, "c": 5.542}, "sites": [["Sc", "1a", 0, 0, 0], ["Sc", "1b", 0, 0.5, 0.3305], ["Sc", "1c", 0.5, 0, 0.5096], ["Ti", "1d", 0.5, 0.5, 0.8367]], "relaxed_in": "r²SCAN", "before_relaxation": {"source": "a calculated one from the Alexandria database", "space_group": "Pmm2", "cell": {"a": 3.206, "b": 4.987, "c": 5.596}, "sites": [["Sc", "1a", 0, 0, 0], ["Sc", "1b", 0, 0.5, 0.3364], ["Sc", "1c", 0.5, 0, 0.5175], ["Ti", "1d", 0.5, 0.5, 0.8375]]}}, "notes_on_the_results": {"notes": ["Another structure of this formula, one from OQMD in space group P6_3/mmc, lies 3 meV per atom below the crystal, which counts as a tie, and has nearly the same volume.", "In its magnetic order, a distortion shifts atoms by up to 0.03 Å, which is averaged out in the structure that is given."]}, "run_times": {"relaxation_and_ground_state": ["The learned potential PET-MAD, first guess at the structure, which DFT may not use (4 atoms): 16 s on 4 vCPUs (Intel Xeon).", "r²SCAN single point, 14 runs: from 9 s (4 atoms, 360 k-points, light settings) to 70 s (8 atoms, 192 k-points, spin-polarised, light settings) on 4 vCPUs (Intel Xeon), summing to 8.5 min.", "r²SCAN single point, 8 runs (spin-polarised): from 24 s (16 atoms, 100 k-points, light settings) to 4.2 min (16 atoms, 576 k-points) on 16 vCPUs (Intel Xeon), summing to 11 min.", "r²SCAN relaxation, 6 runs (spin-polarised): from 21 s (4 atoms, 400 k-points, 5 steps) to 1.9 min (8 atoms, 200 k-points, 13 steps) on 16 vCPUs, summing to 7.0 min.", "r²SCAN single point with band energies (16 atoms, 576 k-points, bands at 125 k-points, spin-polarised): 3.8 min on 16 vCPUs (Intel Xeon).", "Together these used 6.4 vCPU-hours."]}}